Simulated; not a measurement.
{"formula": "MgZr2Cu3", "space_group": "P-3m1", "property": "plasma frequency and Fermi velocity", "method": {"name": "r²SCAN", "program": "The DFT code and BoltzTraP2 26.3.1", "known_error": "In our tests on 28 metals, its plasma frequencies missed the measured ones by 13% in the median and were mostly too high, most of all in the magnets Fe and FeSn, at 1.7 and 2.6 times the measured."}, "notes": ["BoltzTraP2 interpolated the bands from 1117 irreducible k-points. The sums over the Fermi surface are at 300 K, without spin–orbit coupling. The plasma frequency is Drude's, unscreened. All electrons are taken to have one mean free path λ, which isn't calculated. Correlations that make electrons heavier are left out.", "These are the figures of the magnetic order that is given, and can change much with that order.", "The remaining notes are on the crystal's structure and ground state.", "r²SCAN can give a metal moments that are too large, or that the real one lacks, and can choose the wrong order."], "values": {"plasma_frequency_eV": 2.45, "rms_fermi_velocity_1e5_m_per_s": 2.68, "resistivity_times_mean_free_path_1e-16_ohm_m2": 23.4, "lowest_plasma_frequency_eV": 2.31, "highest_plasma_frequency_eV": 2.7, "resistivity_times_mean_free_path_along_best_axis_1e-16_ohm_m2": 20.1, "resistivity_times_mean_free_path_along_worst_axis_1e-16_ohm_m2": 25.5}, "structure": {"cell": {"a": 4.522, "c": 11.195}, "sites": [["Mg", "2d", "1/3", "2/3", 0.1642], ["Zr", "1a", 0, 0, 0], ["Zr", "1b", 0, 0, 0.5], ["Zr", "2d", "1/3", "2/3", 0.676], ["Cu", "2c", 0, 0, 0.2476], ["Cu", "2d", "1/3", "2/3", 0.415], ["Cu", "2d", "1/3", "2/3", 0.9207]], "relaxed_in": "r²SCAN", "starting_structure": "a calculated one from the Alexandria database"}, "ground_state": {"method": "r²SCAN", "program": "dft", "energy_above_hull_meV_per_atom": 35, "magnetic_order": "antiferromagnetic"}, "notes_on_the_results": {"notes": ["The plasma frequency is 2.31 eV in the ab plane and 2.70 along c, with a root mean square of 2.45. On their own k-mesh, these sums have 0.53 states per eV and atom at the Fermi level.", "The resistivity times λ is 25.5 × 10⁻¹⁶ Ω m² in the ab plane and 20.1 along c, with a harmonic mean of 23.4."]}, "run_times": {"this_property": ["r²SCAN single point with band energies, 18 runs (24 atoms, 288 k-points, spin-polarised): from 56 s (bands at 61 k-points) to 2.6 min (bands at 224 k-points) on 16 vCPUs (AMD EPYC), summing to 36 min.", "BoltzTraP2, band interpolation and Boltzmann transport, 5 runs (24 atoms): from 6 s (24 bands, 27 irreducible k-points) to 17 s (24 bands, 1,117 irreducible k-points) on 4 vCPUs (AMD EPYC), summing to 43 s.", "Together these used 9.8 vCPU-hours."]}}